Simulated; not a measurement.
{"formula": "NaCa3SbO6", "space_group": "R-3c", "property": "spin–orbit splittings at the band edges", "method": {"name": "r²SCAN with spin–orbit coupling", "program": "dft", "known_error": "In our tests on 11 semiconductors with no atom heavier than tellurium, r²SCAN's split-off energies were typically 5% under the measured ones (in Carrier and Wei, arXiv:cond-mat/0403409), while its gaps are usually too narrow, and its spin splittings have had only one test against measurement (Sakano et al., arXiv:1205.3005)."}, "notes": ["The bands, and so the gap, were made self-consistent with spin–orbit coupling, with no atom moved.", "The crystal has an inversion, which with time reversal keeps every level twofold, so no band's spins are split.", "Coordinates of k are in the reciprocal axes of the conventional cell.", "The remaining notes are on the crystal's structure and ground state.", "The gap in r²SCAN is typically 20 to 30% too narrow, by our tests."], "structure": {"cell": {"a": 9.391, "c": 11.206}, "sites": [["Na", "6a", 0, 0, 0.25], ["Ca", "18e", 0.3443, 0, 0.25], ["Sb", "6b", 0, 0, 0], ["O", "36f", 0.0358, 0.1905, 0.3998]], "relaxed_in": "r²SCAN", "starting_structure": "a guess, made by putting other elements into another crystal's structure, and relaxing or resizing it with learned potentials"}, "values": {"r²SCAN_gap_without_the_coupling_eV": 4.12, "r²SCAN_gap_with_the_coupling_eV": 4.13, "valence_top_at": "near k = (0, 0, 1.37)", "conduction_bottom_at": "Γ", "valence_spin_splitting_meV": 0, "valence_spin_splitting_coefficient_α_eV_Å": 0, "conduction_spin_splitting_meV": 0, "conduction_spin_splitting_coefficient_α_eV_Å": 0}, "ground_state": {"method": "r²SCAN", "program": "dft", "energy_above_hull_meV_per_atom": 0, "magnetic_order": "none"}, "notes_on_the_results": {"notes": ["Without the coupling, neither edge is a threefold level that lies clear of the other bands, so no split-off energy is given."]}, "run_times": {"this_property": ["r²SCAN+SOC single point with band energies (22 atoms, 32 k-points, with a search for the band edges over many further k-points): 15 s on 16 vCPUs (AMD EPYC)."]}}